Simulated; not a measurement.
{"formula": "In2SbP", "space_group": "I-42d", "property": "second-order optical susceptibility", "method": {"name": "r²SCAN perturbation theory to third order, for the electrons at low frequency with the ions held, on the structure from r²SCAN+rVV10", "program": "The DFT code, with our own scripts for the figures over directions", "known_error": "The error of these figures isn't known, since our tests against measurement counted no such run."}, "notes": ["The response has local fields but no excitons, and keeps r²SCAN's own gap, which is about 0.5 eV on its k-mesh, though a mesh can miss the band edges.", "A direction in square brackets is a lattice vector's.", "The values leave out spin–orbit coupling.", "The remaining notes are on the crystal's structure and ground state.", "With spin–orbit coupling a gap in r²SCAN+rVV10 is usually too narrow, so it needn't be nearer the real one than the gap without."], "caution": "Some of these results are doubtful; see the notes after them.", "structure": {"cell": {"a": 6.208, "c": 12.323}, "sites": [["In", "8d", 0.2835, 0.25, 0.125], ["Sb", "4a", 0, 0, 0], ["P", "4b", 0, 0, 0.5]], "relaxed_in": "r²SCAN+rVV10", "starting_structure": "a calculated one from the Alexandria database"}, "values": {"powder_d_pm_per_V": null, "largest_d_with_pump_and_harmonic_polarised_alike_pm_per_V": null}, "ground_state": {"method": "r²SCAN+rVV10", "program": "dft", "energy_above_hull_meV_per_atom": 22, "magnetic_order": "none"}, "notes_on_the_results": {"notes": ["This run failed a check, so its figures are only in these notes, as calculated, and aren't given as values. In r²SCAN+rVV10 the least direct gap is only 0.48 eV, under our limit of 0.7 eV, below which a response of third order depends strongly on the gap, and may not be converged.", "d = χ⁽²⁾/2 in pm/V, with x, y and z along a, b and c: d₁₄ = −197, and symmetry gives the rest.", "Kurtz and Perry's root mean square over orientations, as for a powder, is 167 pm/V. With the pump and its harmonic polarised alike, d reaches 228 pm/V, along [221].", "The electrons' refractive index at low frequency is 3.506 for light polarised across c and 3.544 along it. Miller's ratio, the powder's d over the cube of the mean susceptibility of 11.4, is 0.113 pm/V. The run bounds its own numerical error at 0.45 pm/V in an entry of d.", "The remaining notes are on the crystal's structure and ground state.", "In r²SCAN+rVV10, a gap as narrow as this crystal's is often half the real one, or less."]}, "run_times": {"this_property": ["r²SCAN DFPT Raman tensors and χ⁽²⁾ with their ground state (8 atoms, 4×4×4 k-mesh, 7×7×7 k-mesh for the density and further k-points of its own for the field's response): 12 min on 16 vCPUs (AMD EPYC)."]}}